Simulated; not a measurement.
{"formula": "La2O3", "space_group": "Ia-3", "property": "Seebeck coefficient against doping and temperature", "of": {"carriers": "electrons"}, "method": {"name": "Boltzmann equation at a constant relaxation time, on r²SCAN's bands with spin–orbit coupling", "program": "The DFT code and BoltzTraP2 26.3.1", "known_error": "In our only tests with gaps over 1 eV in r²SCAN, on three oxides and TiCoSb, whose gaps reach 2.2 eV, it fell short of all 14 measured coefficients, typically by a third. Our checks add no k-points between the lines that a note describes, so a value can occasionally be off by several times what they show, above all where many bands cross near an edge, as in a supercell."}, "notes": ["Each mass is that of one parabolic band with as many electrons and the same conductivity or Seebeck coefficient. The Seebeck mass is null where no such band was found.", "While one sign of carrier conducts, the coefficient depends on how the relaxation time changes with energy, and not on its length. The second set of values has scattering in proportion to the density of states, which in doped crystals missed measurements by more, nearly always falling short, and sometimes had the wrong sign.", "The highest power factor is sought among the dopings of 10¹⁷ to 10²¹ per cm³ that give the coefficient the carriers' own sign, and leave the Fermi level within 0.5 eV of the gap.", "Doping only moves the Fermi level in the static crystal's bands, which is crude at 10²¹ per cm³. Phonon drag and polarons are left out, and whether the crystal can be so doped or so heated isn't calculated.", "The remaining notes are on the crystal's structure and ground state.", "The gap in r²SCAN is typically 20 to 30% too narrow, by our tests."], "structure": {"cell": {"a": 11.379}, "sites": [["La", "8a", 0, 0, 0], ["La", "24d", 0.2789, 0, 0.25], ["O", "48e", 0.102, 0.1393, 0.6285]], "relaxed_in": "r²SCAN", "starting_structure": "a calculated one from the Materials Project"}, "values": {"net_doping_per_cm3": [1e+18, 1e+19, 1e+20, 1e+21], "seebeck_coefficient_microvolt_per_K": {"300 K": [-446, -252, -92, null], "600 K": [-537, -341, -158, -33], "900 K": [-599, -402, -213, -69]}, "seebeck_coefficient_with_scattering_by_density_of_states_microvolt_per_K": {"300 K": [-397, -206, -56, null], "600 K": [-482, -286, -106, 43], "900 K": [-541, -343, -153, 10]}, "conductivity_over_relaxation_time_1e18_per_ohm_m_s": {"300 K": [0.039, 0.38, 3.5, 15], "600 K": [0.034, 0.33, 3.1, 13], "900 K": [0.025, 0.24, 2.2, 10]}, "fermi_level_above_the_conduction_band_bottom_eV": {"300 K": [-0.07, 0.0, 0.1, 0.35], "600 K": [-0.2, -0.08, 0.07, 0.3], "900 K": [-0.36, -0.18, 0.01, 0.25]}, "conductivity_mass_in_electron_masses": {"300 K": [0.73, 0.74, 0.8, 1.9], "600 K": [0.83, 0.84, 0.92, 2.2], "900 K": [1.1, 1.2, 1.3, 2.7]}, "seebeck_mass_in_electron_masses": {"300 K": [0.69, 0.69, 0.7, null], "600 K": [0.7, 0.7, 0.71, null], "900 K": [0.76, 0.76, 0.77, 0.78]}, "highest_power_factor_over_relaxation_time_1e10_W_per_m_K2_s": {"300 K": null, "600 K": 7.6, "900 K": 10}, "doping_at_that_power_factor_per_cm3": {"300 K": null, "600 K": 1e+20, "900 K": 2e+20}, "seebeck_coefficient_at_that_power_factor_microvolt_per_K": {"300 K": null, "600 K": -158, "900 K": -173}, "gap_of_these_bands_eV": 3.87}, "ground_state": {"method": "r²SCAN", "program": "dft", "energy_above_hull_meV_per_atom": 0, "magnetic_order": "none"}, "notes_on_the_results": {"notes": ["The bands have a gap of 3.87 eV, against a gap of 3.88 eV without spin–orbit coupling. r²SCAN puts empty f bands too low and filled ones too high, so these results would be unreliable if the narrow f bands of La lay near a band edge, which this calculation doesn't tell.", "Within 0.3 eV of their bottom, the conduction bands have minima at Γ (one valley).", "The sums count the calculated bands' states within 1.2 eV of the band edges, with BoltzTraP2's limit on the Fermi function's argument (fd._FD_XMAX) set to 60. For the second set, our script finds the mean squared velocity at each energy in bins of 0.005 meV, on up to eight randomly shifted k-meshes.", "BoltzTraP2 interpolated the bands from 149 k-points that symmetry leaves distinct, and misses further points near the edges by about 1 meV. The crystal's lattice planes lie up to 8.0 Å apart, so each k-point near a band edge was put on a line of 16 across the zone, at right angles to those planes. As a check, the sums were repeated with lines of half as many, with other random shifts. That changes the given tables of Seebeck coefficients and conductivities by 5% or less, with a coefficient's size taken as at least 86 μV/K and at most 500. Any that it changes by over 5%, or doesn't give, is null, as is an axis's coefficient wherever its conductivity is. So is any mass or power factor that rests on one, or itself changes by over 10%, or whose best doping isn't settled."]}, "run_times": {"this_property": ["r²SCAN+SOC single point with band energies, 5 runs (40 atoms, 3×3×3 k-mesh): from 30 s (bands at 2 k-points) to 14 min (bands at 64 k-points) on 16 vCPUs, summing to 23 min.", "BoltzTraP2, band interpolation and Boltzmann transport, 2 runs (40 atoms, 48 bands): 32 s (49 irreducible k-points) and 40 s (149 irreducible k-points) on 4 vCPUs (AMD EPYC).", "BoltzTraP2, band interpolation and search for valleys (40 atoms, 48 bands, 27 irreducible k-points): 2 s on 4 vCPUs (AMD EPYC).", "Together these used 6.2 vCPU-hours."]}}